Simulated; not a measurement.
{"formula": "C4H14N2O16Se6Zn2", "space_group": "P-1", "property": "Bader charges", "method": {"name": "r²SCAN+rVV10, with Bader's analysis of the density", "program": "our DFT code", "known_error": "In our tests on over 100 crystals, our DFT code's and VASP's mean charges of an element differed by 0.01 e in the median, and by about 0.3 e at most, in perchlorates, where our DFT code's match a calculation with all the electrons."}, "notes": ["Sites are numbered by element in the order of the structure's list, and are given only where an element's atoms differ by 0.05 e or more.", "A Bader charge is not an oxidation state: in a salt it's usually smaller, and in an alloy it also counts how the atoms share the space.", "Our own script averages the atoms' charges, and gives any maximum of the density on a bond between two like atoms of a non-metal or metalloid to those atoms.", "The remaining notes are on the crystal's structure and ground state.", "The gap in r²SCAN+rVV10 is typically 20 to 30% too narrow, by our tests."], "structure": {"cell": {"a": 7.435, "b": 8.508, "c": 9.296, "alpha": 115.55, "beta": 93.74, "gamma": 114.66}, "sites": [["N", "2i", 0.1323, 0.1492, 0.1677], ["H", "2i", 0.0341, 0.8533, 0.1064], ["H", "2i", 0.0754, 0.739, 0.8191], ["H", "2i", 0.1751, 0.1972, 0.2938], ["H", "2i", 0.1841, 0.9871, 0.8557], ["H", "2i", 0.2428, 0.262, 0.1521], ["H", "2i", 0.0488, 0.5828, 0.1563], ["H", "2i", 0.2983, 0.994, 0.1177], ["Zn", "2i", 0.2907, 0.3889, 0.6927], ["C", "2i", 0.0785, 0.8817, 0.8884], ["C", "2i", 0.1396, 0.9595, 0.0741], ["Se", "2i", 0.1853, 0.921, 0.5041], ["Se", "2i", 0.3535, 0.6103, 0.0859], ["Se", "2i", 0.3632, 0.6564, 0.5373], ["O", "2i", 0.0209, 0.2797, 0.5153], ["O", "2i", 0.1702, 0.4484, 0.898], ["O", "2i", 0.1888, 0.6147, 0.2154], ["O", "2i", 0.1957, 0.1114, 0.6752], ["O", "2i", 0.3877, 0.6695, 0.7226], ["O", "2i", 0.3902, 0.9043, 0.6092], ["O", "2i", 0.3975, 0.2873, 0.4824], ["O", "2i", 0.4218, 0.4642, 0.1271]], "relaxed_in": "r²SCAN+rVV10", "starting_structure": "a measured one from the Crystallography Open Database"}, "values": {"mean_charges_e": {"N": -1.12, "H": 0.3, "Zn": 1.43, "C": 0.26, "Se": 2.06, "O": -1.14}, "charges_of_unlike_sites_e": {"H1": 0.1, "H2": 0.11, "H3": 0.51, "H4": 0.11, "H5": 0.51, "H6": 0.65, "H7": 0.1, "O1": -1.15, "O2": -1.16, "O3": -1.18, "O4": -1.14, "O5": -1.13, "O6": -1.04, "O7": -1.16, "O8": -1.15}, "mean_basin_volumes_Å3": {"N": 10.3, "H": 4.2, "Zn": 8.7, "C": 8.2, "Se": 15.2, "O": 14.8}}, "ground_state": {"method": "r²SCAN+rVV10", "program": "our DFT code", "energy_above_hull_meV_per_atom": 312, "magnetic_order": "none"}, "run_times": {"this_property": ["Our DFT code, r²SCAN+rVV10 single point with Bader charges (44 atoms, 100 k-points): 38 s on 16 vCPUs (AMD EPYC)."]}}